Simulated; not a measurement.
{"formula": "RbPuBr3", "space_group": "Pnma", "property": "electric field gradients and quadrupole couplings", "method": {"name": "r²SCAN+U (U = 1 eV on Pu)", "program": "dft", "known_error": "In our tests on 74 crystals, none a known magnet or with a U, 83 quadrupole couplings lay typically 10% from the measured ones, but small ones can be far off, and in four salts with nearly degenerate d orbitals Fe's Mössbauer splittings were mostly 1.6 to 3 times too large."}, "notes": ["The gradients are for atoms at rest. Vzz is the tensor's principal value of largest size. A coupling is the size of eQVzz/h, for the isotope's tabulated quadrupole moment Q (Stone, IAEA, INDC(NDS)-0833, 2021). A site's number counts its element's sites in the structure's order.", "Spin–orbit coupling is left out, which can move the gradients at and beside Pu. In our tests it moved some heavy elements' by next to nothing, and Bi's in Bi₂Se₃ by over half.", "The gradients are those of the magnetic state, whose order, uneven filling of the orbitals or slight distortion can give a site a gradient or an asymmetry that the structure's symmetry forbids. Where it makes a site's atoms differ, the largest is given. An NQR line leaves out the hyperfine field of that order, which would split it.", "The remaining notes are on the crystal's structure and ground state.", "In our tests, r²SCAN+U put plutonium's dihalides, Pu₂Cl₅ and Pu₂Br₅ 40 to 110 meV per atom below mixtures of the metal and the trihalide. That is doubtful, since a study of the phase diagram of Pu and PuCl₃ found no lower chloride (Los Alamos report LADC-5728).", "The ground state's two gaps alone don't show whether spin–orbit coupling has inverted the bands.", "With spin–orbit coupling a gap in r²SCAN+U is usually too narrow, unless the bands are inverted, so it needn't be nearer the real one than the gap without.", "r²SCAN+U can choose the wrong magnetic order, or give one to a crystal that really has none."], "caution": "Some of these results are doubtful; see the notes after them.", "structure": {"cell": {"a": 8.214, "b": 4.67, "c": 18.439}, "sites": [["Rb", "4c", 0.1329, 0.25, 0.198], ["Pu", "4c", 0.2621, 0.25, 0.957], ["Br", "4c", 0.1753, 0.25, 0.7983], ["Br", "4c", 0.3691, 0.25, 0.5517], ["Br", "4c", 0.5112, 0.25, 0.0894]], "relaxed_in": "r²SCAN+U (U = 1 eV on Pu)", "starting_structure": "a calculated one from the Alexandria database"}, "values": {"sites": {"Rb": {"Vzz_1e21_V_per_m2": 2.27, "asymmetry": 0.89, "isotope": "87Rb", "quadrupole_coupling_size_MHz": 7.32, "highest_NQR_line_MHz": 4.12}, "Pu": {"Vzz_1e21_V_per_m2": null}, "Br1": {"Vzz_1e21_V_per_m2": 4.9, "asymmetry": 0.97, "Vzz_axis": "towards a neighbouring Pu", "isotope": "79Br", "quadrupole_coupling_size_MHz": 36.5, "highest_NQR_line_MHz": 20.9}, "Br2": {"Vzz_1e21_V_per_m2": -5.13, "asymmetry": 0.22, "Vzz_axis": "at 78° to its shortest bond (to Pu)", "isotope": "79Br", "quadrupole_coupling_size_MHz": 38.3, "highest_NQR_line_MHz": 19.3}, "Br3": {"Vzz_1e21_V_per_m2": 2.16, "asymmetry": 0.96, "Vzz_axis": "along a", "isotope": "79Br", "quadrupole_coupling_size_MHz": 16.1, "highest_NQR_line_MHz": 9.21}}}, "ground_state": {"method": "r²SCAN+U", "program": "dft", "energy_above_hull_meV_per_atom": 0, "magnetic_order": "ferromagnetic", "kind_of_order_is_decided_in_this_method": false}, "notes_on_the_results": {"notes": ["In 10²¹ V/m², Vzz comes out as +8.56 (asymmetry 0.84) at Pu. That isn't given as a value, since the f shell may be partly filled, and this calculation can't be relied on for which of its orbitals are filled.", "By Löwdin's projections, Br1's p orbital along the axis of Vzz holds 1.83 electrons, and the two across it 1.90 each on average; Br2's p orbital along the axis of Vzz holds 1.85 electrons, and the two across it 1.79 each on average; Br3's p orbital along the axis of Vzz holds 1.79 electrons, and the two across it 1.81 each on average. These counts move charge from anions to cations, so they compare only between sites with like neighbours, and to about 0.03 electron. In our tests an imbalance of under 0.2 electron followed the gradient poorly.", "Where the asymmetry is near 1, Vzz's sign and axis say little.", "The remaining notes are on the crystal's structure and ground state.", "The crystal's relaxation moved far from the starting structure.", "The lowest calculated mixture of competing phases rests on the fitted energy of Pu, with which that metal's compounds can be off by 1 eV for each of its atoms. Alloys and other metal-rich compounds of Pu are left out in r²SCAN+U, and one of them might lower the mixture.", "The ground state's moments on plutonium are the spins alone, without the orbital moments that spin–orbit coupling brings. The real moments on plutonium, and their order, may be quite different, or they may vanish.", "The magnetic order is undecided, since the lowest states are too close to rank with confidence.", "The gap depends on the order: in r²SCAN+U and on the same k-points, another state, with opposed spins and no net moment, has a gap that is 0.09 eV wider.", "The electrons with a U may settle in several states, and this is the lowest that a search found in this cell."]}, "run_times": {"this_property": ["r²SCAN+U single point with electric field gradients (20 atoms, 48 k-points, spin-polarised): 72 s on 16 vCPUs (Intel Xeon).", "r²SCAN+U single point (20 atoms, 48 k-points, spin-polarised): 64 s on 16 vCPUs (Intel Xeon).", "Together these used 36 vCPU-minutes."]}}